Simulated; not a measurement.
{"formula": "FeIrCuZn", "space_group": "I-4m2", "property": "band gap", "method": {"name": "HSE06, without phonons or spin–orbit coupling", "program": "dft", "known_error": "In our tests HSE06 closed several narrow gaps, of up to 0.3 eV, and an optical one of 0.75 eV. A zero can also be false where the real crystal has a lower symmetry."}, "notes": ["The remaining notes are on the crystal's structure and ground state.", "r²SCAN puts the magnetic metals Cr, Fe and Co too low in energy beside many of their compounds, so one that has been made can seem unstable, most of all where that element is among its competing phases.", "r²SCAN can give a metal moments that are too large, or that the real one lacks, and can choose the wrong order."], "caution": "The crystal's structure or ground state is in some doubt; see the notes after the results.", "values": {"band_gap_eV": 0.0}, "structure": {"cell": {"a": 4.281, "c": 5.663}, "sites": [["Fe", "2a", 0, 0, 0], ["Ir", "2c", 0, 0.5, 0.25], ["Cu", "2d", 0, 0.5, 0.75], ["Zn", "2b", 0, 0, 0.5]], "relaxed_in": "r²SCAN", "starting_structure": "a calculated one from the Open Quantum Materials Database"}, "ground_state": {"method": "r²SCAN", "program": "dft", "energy_above_hull_meV_per_atom": 83, "band_gap_eV": 0.0, "band_gap_with_spin_orbit_eV": 0.0, "magnetic_order": "antiferromagnetic", "kind_of_order_is_decided_in_this_method": false}, "notes_on_the_results": {"notes": ["The remaining notes are on the crystal's structure and ground state.", "The crystal's relaxation began in space group F-43m with 4 atoms in the primitive cell, and didn't keep that symmetry.", "The magnetic order is undecided, since the lowest states are too close to rank with confidence.", "Against the structure on which the magnetic orders were first compared, the lowest one's relaxation strains the crystal by up to 4.4%."]}, "run_times": {"this_property": ["HSE06 single point with band energies (8 atoms, 245 k-points, bands at 7 k-points, spin-polarised): 57 s on 16 vCPUs (AMD EPYC).", "HSE06 single point (8 atoms, 245 k-points, spin-polarised): 75 s on 16 vCPUs (Intel Xeon).", "Together these used 35 vCPU-minutes."]}}